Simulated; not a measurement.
{"formula": "MgHfRhPd", "space_group": "F-43m", "property": "relaxed structure and formation energy", "method": {"name": "r²SCAN", "program": "dft", "known_error": "On alloys and other crystals with few anions or none in our tests, it missed measured formation enthalpies by 0.05 eV per atom and volumes by 1.5% on average. Its competing phases and elements may have used any of our builds. Put on one zero, their energies agreed within 0.13 meV per atom in nine of ten, but about one magnetic run in fifty ended in another state."}, "notes": ["A learned potential took the relaxation's first steps, and DFT finished it. No distortion of lower symmetry was looked for, except any that an order of spins or orbitals brings, so the crystal may be unstable against one.", "The values with spin–orbit coupling rest on a further run, with no atom moved. All the others leave it out.", "The hull is built from a list of measured and predicted phases of these elements, in the same method. Most of those were relaxed by a learned potential and then loosely by DFT, which in a few left the potential's cell as it was.", "In our tests the cohesive energies of 22 transition metals missed by 0.4 eV per atom on average, and a compound carries its elements' errors in proportion.", "The states at the Fermi level are averaged over about 0.1 eV.", "Our list of phases has no other structure of this formula, so none was compared."], "values": {"formation_energy_eV_per_atom": -0.776, "energy_above_hull_meV_per_atom": 55, "cohesive_energy_eV_per_atom": 5.18, "band_gap_eV": 0.0, "states_at_fermi_level_per_eV_per_atom": 0.51, "unenhanced_sommerfeld_coefficient_mJ_per_K2_per_mol_of_atoms": 1.19, "density_g_per_cm3": 10.42, "volume_Å3_per_atom": 16.42, "magnetic_order": "none", "formation_energy_with_spin_orbit_eV_per_atom": -0.779, "band_gap_with_spin_orbit_eV": 0.0, "states_at_fermi_level_with_spin_orbit_per_eV_per_atom": 0.52, "dimensions_of_bonding": 3, "is_polar": false, "nearest_neighbours_Å": {"Hf–Rh": 2.77, "Mg–Pd": 2.77, "Mg–Rh": 2.77}, "neighbours": {"Mg": "4 Rh at 2.77 Å, 4 Pd at 2.77 Å and 6 Hf at 3.20 Å", "Hf": "4 Rh at 2.77 Å, 4 Pd at 2.77 Å and 6 Mg at 3.20 Å", "Rh": "4 Hf at 2.77 Å, 4 Mg at 2.77 Å and 6 Pd at 3.20 Å", "Pd": "4 Mg at 2.77 Å, 4 Hf at 2.77 Å and 6 Rh at 3.20 Å"}, "lowest_mixture_of_other_formulas": [{"formula": "HfRh", "space_group": "Cmcm", "share_of_atoms": 0.5, "formation_energy_eV_per_atom": -0.946, "structure_is_by_analogy": true}, {"formula": "MgPd", "space_group": "Pm-3m", "share_of_atoms": 0.5, "formation_energy_eV_per_atom": -0.717, "structure_is_from": "the Materials Project"}], "energy_above_that_mixture_meV_per_atom": 55}, "structure": {"cell": {"a": 6.405}, "sites": [["Mg", "4a", 0, 0, 0], ["Hf", "4b", 0.5, 0.5, 0.5], ["Rh", "4c", 0.25, 0.25, 0.25], ["Pd", "4d", 0.75, 0.75, 0.75]], "relaxed_in": "r²SCAN", "before_relaxation": {"source": "a calculated one from the Alexandria database", "space_group": "F-43m", "cell": {"a": 6.448}, "sites": [["Mg", "4a", 0, 0, 0], ["Hf", "4b", 0.5, 0.5, 0.5], ["Rh", "4c", 0.25, 0.25, 0.25], ["Pd", "4d", 0.75, 0.75, 0.75]]}}, "notes_on_the_results": {"notes": ["The formation energy is relative to hcp Mg, hcp Hf, fcc Rh and fcc Pd (ferromagnetic in r²SCAN, unlike the real metal; the moments lower that metal by about 10 meV per Pd atom).", "No lower state came from starting with parallel or opposed spins."]}, "run_times": {"relaxation_and_ground_state": ["The learned potential PET-MAD, first guess at the structure, which DFT may not use (4 atoms): 12 s on 4 vCPUs (AMD EPYC).", "r²SCAN single point, 12 runs: from 3 s (4 atoms, 8×8×8 k-mesh, light settings) to 19 s (8 atoms, 256 k-points, spin-polarised, light settings) on 4 vCPUs, summing to 1.7 min.", "r²SCAN relaxation, 2 runs (4 atoms): 11 s (8×8×8 k-mesh, 5 steps) and 21 s (15×15×15 k-mesh, 4 steps) on 4 vCPUs (Intel Xeon).", "r²SCAN single point with band energies (4 atoms, 9×9×9 k-mesh, bands at 132 k-points): 16 s on 4 vCPUs (Intel Xeon).", "r²SCAN single point with density of states (4 atoms, 13×13×13 k-mesh): 12 s on 4 vCPUs (AMD EPYC).", "r²SCAN+SOC single point with density of states (4 atoms, 13×13×13 k-mesh): 16 s on 16 vCPUs (AMD EPYC).", "Together these used 16 vCPU-minutes."]}}